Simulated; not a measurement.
{"title": "an adsorbed NiCl taking Cl from the terrace, and leaving as NiCl₂, on Ni(111) with 4 Cl on the cell's terrace", "sort": "a metal adatom's uptake of a ligand, and its desorption", "process": "chemical etching, by neutral molecules or atoms in a vacuum, with no ions, light or solvent", "equation": "*NiCl + *Cl → NiCl₂(g)", "notation": "A star marks an atom or group that is bound to the metal, and (g) one molecule in the gas. The adatom is written with every ligand that touches it, whether or not that also touches the terrace.", "surface": "Ni(111), with one Ni adatom as *NiCl, and 4 further Cl on the terrace in each cell (4.8 per nm²). A learned potential relaxed 240 arrangements, and DFT 3 of the lowest that have just those ligands on the adatom, a further Cl near it and a whole terrace. The lowest that kept those ligands and the terrace in DFT is used, and another form may be lower.", "series": [{"series": "A metal's adatom takes a ligand from the terrace and desorbs (the element that it takes: Cl; the atoms of that element that it already has: 1; its other ligands, which are O atoms: 0; the atoms of that element on the cell's terrace: 4)", "what_changes": "the metal and its face", "here": "Ni on Ni(111)"}, {"series": "A metal's adatom takes a ligand from the terrace and desorbs (the metal and its face: Ni on Ni(111); the atoms of that element that it already has: 1; its other ligands, which are O atoms: 0; the atoms of that element on the cell's terrace: 4)", "what_changes": "the element that it takes", "here": "Cl"}, {"series": "A metal's adatom takes a ligand from the terrace and desorbs (the metal and its face: Ni on Ni(111); the element that it takes: Cl; the atoms of that element that it already has: 1; its other ligands, which are O atoms: 0)", "what_changes": "the atoms of that element on the cell's terrace", "here": 4}], "method": {"slab": "The slab was cut from the bulk crystal, with 4 atomic layers. The lowest 2 are held at the bulk's places. For this record DFT relaxed all but the 32 held atoms of the slab's 70 (Ni₆₅Cl₅), in a periodic cell of 9.80 by 9.80 Å at 120° (0.83 nm²) that is 20 Å high.", "dft": "Plane-wave PAW DFT, with a cutoff of 510 eV (around which the plane waves fade out), a 3×3 mesh of k-points shifted from Γ by 0.5 and 0.5 of a step, Gaussian smearing of 0.2 eV and a dipole correction. Each gas is one molecule in a box, at the same cutoff. Structures were converged on r²SCAN+rVV10's own forces, to 0.03 eV/Å unless a doubt says otherwise, by our optimiser, in which a learned potential only chooses the next point. Each energy is then a single point with a search for lower electronic states, magnetic ones included. That search keeps the metal's magnetic order.", "search": "Paths were searched with the potential PET-MAD (PET-MAD-S 1.6, learned from r²SCAN without spin), with D3(BJ) added. From 6 choices of reacting atoms it relaxed 409 poses with the bonds half made, tried to climb from 41 of them to saddles, and drove the bonds from 40 other starts, and found 40 paths, repeats included. The choices were of these sorts: with Cl pulled along the terrace; with Cl pulled off the terrace. 3 of the lowest paths were then tried in DFT. Each saddle has a negative curvature in DFT, and was followed down on both sides. A lower path, or another reaction altogether, may exist. Beside those counts, a second search from 67 new starts, with another learned potential, offered DFT two further paths. Lastly, a learned potential tried 75 hops, turns and uptakes, in search of a lower route, with any minima that the terrace's symmetry or an exchange of like atoms relates taken as one. DFT sized 1 route, by a few steps of relaxation at new minima, and across the proposed modes of new saddles. The record gives the best that DFT then followed, with each saddle converged and followed down on both sides. ", "zero_point_terms": "They are harmonic, from the vibrations of 9 atoms at and around the reacting bonds, with all the others held.", "warnings": "The optimiser's points go through the program's interface for dynamics, which can warn of a trajectory's energy whenever the search jumps to an unrelated structure. A real change of electronic state at a given structure shows against its single point, and is then listed as a doubt."}, "known_errors": ["This sort of step hasn't been checked against measurements. In a related check of 14 measured bonds of H, O, Cl and I atoms to metals, r²SCAN+rVV10 overbound by a mean 12% (28% in the four with a halogen), where RPBE erred by 5%.", "In 25 such steps whose site and path were searched again, from other seeds and harder, the barrier moved by a mean 0.09 eV (16%). It fell by 0.1 to 0.2 eV in four, and rose by 0.1 to 0.5 eV in six. ", "Energies are electronic ones, extrapolated to no smearing, with no zero-point, thermal or entropy terms and no spin–orbit coupling. They hold for this slab and coverage, and the slab's size wasn't varied for this case.", "The adatom stands for one that a step edge, an ion or earlier etching has supplied, and the cost of making it isn't included. Real metals often etch through a thicker reacted layer, or as dimers and trimers, which weren't calculated."], "doubts": ["The leaving molecule has an open shell, for which semilocal DFT without spin–orbit coupling is less sure. That bears only on the energies to the gas.", "Some of these results are doubtful; see the notes after them."], "reacting_bonds": {"mechanism_searched": "The adatom binds one more Cl, which may also stay bound to the terrace. The path ends at the adsorbed NiCl₂, if that has a minimum, and the desorption is then given only as an energy.", "bonds_to_form": ["Ni65–Cl68"], "bonds_free_to_break_or_stay": ["Ni49–Cl68", "Ni61–Cl68", "Ni64–Cl68"]}, "outcome": "One saddle was found on the path. The step's largest rise is from the path's end to the products apart. The barrier's saddle is that of the approach across the terrace, with the new bond's atoms still 3.5 Å apart. At the path's end the new ligand is on 2 terrace atoms.", "values": [{"quantity": "barrier", "definition": "The energy of the saddle less that of the surface before the step.", "eV": {"r²SCAN+rVV10": 0.11, "rev-vdW-DF2": 0.16, "RPBE": 0.16}, "agreement": "The slab's 2 methods with dispersion span 0.05 eV, or 45% of r²SCAN+rVV10's value.", "zero_point_term_to_add_eV": {"r²SCAN+rVV10": -0.01}}, {"quantity": "reverse barrier", "definition": "The energy of the saddle less that of the path's end.", "eV": {"r²SCAN+rVV10": 0.21, "rev-vdW-DF2": 0.18, "RPBE": 0.27}, "agreement": "The slab's 2 methods with dispersion span 0.03 eV, or 14% of r²SCAN+rVV10's value.", "zero_point_term_to_add_eV": {"r²SCAN+rVV10": 0.0}}, {"quantity": "largest rise", "definition": "Each method's own largest rise from one state to a later one, between the reactants and the products, among the states that it calculated. In r²SCAN+rVV10 it's from the path's end to the products apart.", "eV": {"r²SCAN+rVV10": 2.79, "rev-vdW-DF2": 2.57, "RPBE": 1.13}, "agreement": "The slab's 2 methods with dispersion span 0.22 eV, or 8% of r²SCAN+rVV10's value.", "zero_point_term_to_add_eV": {"r²SCAN+rVV10": -0.02}}, {"quantity": "reaction energy", "definition": "The energy of the products apart less that of the surface before the step. It's negative where the step releases energy. The surface after is the lowest of 3 relaxed forms.", "eV": {"r²SCAN+rVV10": 2.69, "rev-vdW-DF2": 2.55, "RPBE": 1.02}, "agreement": "The slab's 2 methods with dispersion agree on the sign, and span 0.14 eV, or 5% of r²SCAN+rVV10's value. RPBE, without dispersion, has the same sign as r²SCAN+rVV10.", "zero_point_term_to_add_eV": {"r²SCAN+rVV10": -0.03}}, {"quantity": "reaction energy before anything leaves", "definition": "The energy of the path's end less that of the surface before the step. The path's end may not be the adsorbed product's lowest form.", "eV": {"r²SCAN+rVV10": -0.1, "rev-vdW-DF2": -0.02, "RPBE": -0.11}, "zero_point_term_to_add_eV": {"r²SCAN+rVV10": -0.01}}, {"quantity": "desorption energy of what leaves", "definition": "The energy of the products apart less that of the path's end. It includes the surface's relaxation afterwards, and no barrier to it was searched for. The path's end may not be the adsorbed product's lowest form.", "eV": {"r²SCAN+rVV10": 2.79, "rev-vdW-DF2": 2.57, "RPBE": 1.13}, "agreement": "The slab's 2 methods with dispersion agree on the sign, and span 0.22 eV, or 8% of r²SCAN+rVV10's value. RPBE, without dispersion, has the same sign as r²SCAN+rVV10.", "zero_point_term_to_add_eV": {"r²SCAN+rVV10": -0.02}}, {"quantity": "reaction energy to the lowest adsorbed product found", "definition": "The energy of the lowest adsorbed product of a separate search, to which no path is given, less that of the surface before the step. In it the adatom is on 3 terrace atoms, and has Cl at 2.14 Å (on 1 terrace atom) and Cl at 2.18 Å (on 2 terrace atoms).", "eV": {"r²SCAN+rVV10": -0.4, "rev-vdW-DF2": -0.47, "RPBE": -0.5}}, {"quantity": "desorption energy from the lowest adsorbed product found", "definition": "The energy of the products apart less that of this adsorbed product. No barrier to it was searched for.", "eV": {"r²SCAN+rVV10": 3.09, "rev-vdW-DF2": 3.01, "RPBE": 1.52}, "agreement": "The slab's 2 methods with dispersion agree on the sign, and span 0.08 eV, or 3% of r²SCAN+rVV10's value. RPBE, without dispersion, has the same sign as r²SCAN+rVV10."}], "rate_constants": {"about": "log₁₀ of rates in s⁻¹ over one saddle at one site, by harmonic transition-state theory. Each takes its method's energies, and r²SCAN+rVV10's quantum vibrations of the atoms that the zero-point terms cover, with those under 50 cm⁻¹ raised to that. The spread is that of the methods with dispersion. It isn't the whole error, since tunnelling, other paths, anharmonic motion and the other atoms' entropy are left out. None is given where a barrier is too low for the theory, or from a molecule that the method binds by under 3kT. They haven't been checked against measurements, and aren't rates of growth or etching.", "tables": [{"of": "From the surface before the step over the saddle. The products lie above this saddle, so the whole step can be far slower.", "rates": [{"celsius": 25, "log10_per_second": {"r²SCAN+rVV10": 10.7, "rev-vdW-DF2": 9.8, "RPBE": 9.8}, "spread_in_decades": 0.9}, {"celsius": 250, "log10_per_second": {"r²SCAN+rVV10": 11.5, "rev-vdW-DF2": 11.0, "RPBE": 10.9}, "spread_in_decades": 0.5}, {"celsius": 600, "log10_per_second": {"r²SCAN+rVV10": 11.9, "rev-vdW-DF2": 11.6, "RPBE": 11.6}, "spread_in_decades": 0.3}]}, {"of": "Backwards from the path's end over the saddle.", "rates": [{"celsius": 25, "log10_per_second": {"r²SCAN+rVV10": 8.3, "rev-vdW-DF2": 8.7, "RPBE": 7.2}, "spread_in_decades": 0.4}, {"celsius": 250, "log10_per_second": {"r²SCAN+rVV10": 9.8, "rev-vdW-DF2": 10.0, "RPBE": 9.2}, "spread_in_decades": 0.2}, {"celsius": 600, "log10_per_second": {"r²SCAN+rVV10": 10.6, "rev-vdW-DF2": 10.7, "RPBE": 10.2}, "spread_in_decades": 0.1}]}]}, "notes": ["In the surface after the step the other adsorbed Cl atoms are in the lowest arrangement that was relaxed for this record, so the energies to the gas include their rearranging."], "states": {"about": "All of these are r²SCAN+rVV10's, unless a key names another method. An atom's number is its place in the cell, and a bonded neighbour is any atom within about 1.3 times the sum of the covalent radii, which at a saddle can be a mere contact. Energies count from the surface before the step, with any arriving gas far away. An imaginary wavenumber is from DFT's curvature along a direction that the optimiser's model gave, so its size is a lower limit. Atoms' moments are Hirshfeld's. Where a molecule has no bound empty level, its LUMO is a state of its box. A d band's centre is taken from 10 eV below the Fermi level to 5 eV above. The dipole is the whole cell's, and is positive where its positive end is on top.", "in_order": [{"state": "the surface before the step", "is": "a minimum", "energy_eV": 0.0, "lengths_Å": {"Ni65–Cl68": 3.8, "Ni49–Cl68": 2.24, "Ni61–Cl68": 2.38, "Ni64–Cl68": 2.29}, "bonded_neighbours_Å": {"Ni49": "Cl68 2.24, 9 Ni at 2.41 to 2.49", "Ni61": "Cl70 2.35, Cl68 2.38, 9 Ni at 2.45 to 2.59", "Ni64": "Cl68 2.29, 9 Ni at 2.39 to 2.52", "Ni65": "Cl66 2.17, Ni51 2.26, Ni52 2.26, Ni56 2.51", "Cl68": "Ni49 2.24, Ni64 2.29, Ni61 2.38"}, "bader_charges_e": {"Ni49": 0.15, "Ni61": 0.28, "Ni64": 0.16, "Ni65": 0.4, "Cl68": -0.5}, "moments_muB": {"cell": 50.84, "Ni49": 0.75, "Ni61": 0.87, "Ni64": 0.79, "Ni65": 0.96, "Cl68": 0.08}, "work_function_eV": 5.13, "d_band_centres_from_the_fermi_level_eV": {"Ni49": -2.03, "Ni61": -2.13, "Ni64": -1.99, "Ni65": -1.62}, "cell's_moment_by_method_muB": {"r²SCAN+rVV10": 50.8, "rev-vdW-DF2": 42.5, "RPBE": 43.5}, "dipole_e_Å": -0.07}, {"state": "the path's start", "is": "a minimum", "energy_eV": 0.0, "lengths_Å": {"Ni65–Cl68": 3.8, "Ni49–Cl68": 2.24, "Ni61–Cl68": 2.38, "Ni64–Cl68": 2.29}}, {"state": "the saddle", "is": "a saddle", "energy_eV": 0.11, "lengths_Å": {"Ni65–Cl68": 3.53, "Ni49–Cl68": 2.26, "Ni61–Cl68": 2.44, "Ni64–Cl68": 2.28}, "angles_deg": {"Ni49–Cl68–Ni65": 76, "Ni61–Cl68–Ni65": 135, "Ni64–Cl68–Ni65": 81}, "imaginary_wavenumber_per_cm": 46, "bonded_neighbours_Å": {"Ni49": "Cl68 2.26, 9 Ni at 2.41 to 2.48", "Ni61": "Cl70 2.35, Cl68 2.44, 9 Ni at 2.44 to 2.58", "Ni64": "Cl68 2.28, 9 Ni at 2.38 to 2.51", "Ni65": "Cl66 2.20, Ni52 2.22, Ni56 2.30, Ni51 2.62", "Cl68": "Ni49 2.26, Ni64 2.28, Ni61 2.44"}, "bader_charges_e": {"Ni49": 0.15, "Ni61": 0.27, "Ni64": 0.15, "Ni65": 0.4, "Cl68": -0.51}, "moments_muB": {"cell": 51.05, "Ni49": 0.76, "Ni61": 0.87, "Ni64": 0.78, "Ni65": 1.02, "Cl68": 0.08}, "work_function_eV": 4.99, "dipole_e_Å": -0.01}, {"state": "the path's end", "is": "a minimum", "energy_eV": -0.1, "lengths_Å": {"Ni65–Cl68": 2.32, "Ni49–Cl68": 2.35, "Ni61–Cl68": 3.25, "Ni64–Cl68": 2.46}, "bonded_neighbours_Å": {"Ni49": "Cl68 2.35, 9 Ni at 2.39 to 2.50", "Ni61": "Cl70 2.30, 9 Ni at 2.43 to 2.47", "Ni64": "9 Ni at 2.39 to 2.50, Cl68 2.46", "Ni65": "Ni52 2.20, Ni56 2.55, Ni53 2.57, Cl66 2.21, Cl68 2.32", "Cl68": "Ni65 2.32, Ni49 2.35, Ni64 2.46"}, "bader_charges_e": {"Ni49": 0.16, "Ni61": 0.14, "Ni64": 0.14, "Ni65": 0.57, "Cl68": -0.53}, "moments_muB": {"cell": 51.19, "Ni49": 0.8, "Ni61": 0.79, "Ni64": 0.84, "Ni65": 1.03, "Cl68": 0.07}, "work_function_eV": 5.16, "dipole_e_Å": -0.09, "other_bonds_since_the_reactants": "Ni51–Cl66 and Ni53–Ni65 formed, and Ni51–Ni65 and Ni63–Cl66 parted"}, {"state": "the surface after the step", "is": "a minimum", "bonded_neighbours_Å": {"Ni49": "9 Ni at 2.41 to 2.46", "Ni61": "Cl67 2.30, 9 Ni at 2.40 to 2.52", "Ni64": "Cl70 2.30, 9 Ni at 2.40 to 2.52"}, "bader_charges_e": {"Ni49": 0.04, "Ni61": 0.13, "Ni64": 0.13}, "moments_muB": {"cell": 49.78, "Ni49": 0.82, "Ni61": 0.75, "Ni64": 0.75}, "work_function_eV": 5.07, "cell's_moment_by_method_muB": {"r²SCAN+rVV10": 49.8, "rev-vdW-DF2": 41.1, "RPBE": 42.1}, "dipole_e_Å": -0.05}, {"state": "the leaving gas", "is": "a molecule of NiCl₂", "lengths_Å": {"Ni65–Cl68": 2.04}, "bonded_neighbours_Å": {"Ni65": "Cl68 2.04, Cl66 2.04", "Cl68": "Ni65 2.04"}, "bader_charges_e": {"Ni65": 0.99, "Cl68": -0.49}, "moments_muB": {"molecule": 2.0, "Ni65": 1.55, "Cl66": 0.22, "Cl68": 0.22}, "homo_lumo_gap_eV": {"r²SCAN+rVV10": 2.19}}]}, "structures": {"about": "Positions in Å of the reacting groups and the atoms that hold them, with the vacuum along +z. The minima and saddles are r²SCAN+rVV10's. The slab is periodic in its plane, so two bonded atoms may be printed a cell apart.", "the path's start": "Ni49 0.01 5.66 11.96; Ni51 2.48 1.40 11.90; Ni52 1.25 3.54 11.89; Ni53 2.45 5.62 12.04; Ni56 3.63 3.52 11.98; Ni61 -2.47 5.67 12.16; Ni63 0.02 1.42 12.15; Ni64 -1.19 3.52 11.98; Ni65 2.11 2.63 13.76; Cl66 0.34 1.56 14.45; Cl68 -0.97 4.86 13.82", "the saddle": "Ni49 0.00 5.66 11.97; Ni51 2.46 1.42 12.00; Ni52 1.22 3.55 11.82; Ni53 2.46 5.59 12.11; Ni56 3.68 3.53 11.93; Ni61 -2.47 5.67 12.15; Ni63 0.04 1.42 12.09; Ni64 -1.19 3.52 11.98; Ni65 2.28 3.35 13.76; Cl66 1.06 1.59 14.27; Cl68 -0.93 4.80 13.84", "the path's end": "Ni49 -0.01 5.63 12.04; Ni51 2.45 1.42 12.12; Ni52 1.22 3.51 11.77; Ni53 2.46 5.61 12.07; Ni56 3.66 3.55 11.96; Ni61 -2.45 5.67 12.00; Ni63 0.01 1.41 11.96; Ni64 -1.18 3.54 12.03; Ni65 1.94 3.82 13.83; Cl66 2.20 1.70 14.39; Cl68 -0.26 4.52 14.10"}, "notes_on_the_results": {"doubts": ["Another form of this site took a further ligand with no barrier as DFT relaxed it, and ended 0.40 eV below the one that is used.", "At the saddle none of the step's own bonds is clearly forming or breaking: each is either well beyond a bond's length or little changed by the unstable mode, in which Cl66 moves most. So it's either a very loose saddle or that of another motion on the way, such as a group's turning. Values that rest on it are this path's, and a better path may lie lower."]}, "run_times": ["search for an adatom's site with the learned potential PET-MAD and D3(BJ), 2 runs (70 atoms): 351 to 445 s each on 16 vCPUs (Intel Xeon).", "r²SCAN+rVV10 relaxation, with the learned potential PET-MAD choosing the steps, 12 runs (67 to 70 atoms): 645 to 1,659 s each on 16 vCPUs (AMD EPYC, AMD EPYC 9755, Intel Xeon, Intel Xeon 6975P-C, Intel Xeon Platinum 8488C).", "r²SCAN+rVV10 single point, with a search for lower electronic states, 16 runs (67 to 70 atoms): 357 to 1,225 s each on 16 vCPUs (AMD EPYC, AMD EPYC 9755, Intel Xeon, Intel Xeon 6975P-C, Intel Xeon Platinum 8259CL, Intel Xeon Platinum 8488C).", "r²SCAN+rVV10 relaxations of a molecule in the DFT code, from several shapes and spins (3 atoms): 1,708 s on 8 vCPUs (AMD EPYC).", "starts for a second search with the learned potential PET-MAD and D3(BJ), 2 runs (70 atoms): 358 to 366 s each on 8 vCPUs (AMD EPYC).", "searches for saddles and their ends with a learned potential, and not DFT, 7 runs (70 atoms): 4 to 45 s each on one shared H100.", "single points on a second search's paths with the learned potential PET-MAD and D3(BJ), 2 runs (70 atoms): 43 to 63 s each on 4 vCPUs (AMD EPYC).", "search for the step's paths with the learned potential PET-MAD and D3(BJ), 2 runs (70 atoms): 1,383 to 1,779 s each on 16 vCPUs (AMD EPYC).", "r²SCAN+rVV10 search for saddles and their ends in the DFT code, with the learned potential PET-MAD choosing the steps, 2 runs (70 atoms): 4,346 to 7,076 s each on 16 vCPUs (AMD EPYC 9755, Intel Xeon 6975P-C).", "relaxations with the learned potential PET-MAD and D3(BJ) (67 atoms): 266 s on 8 vCPUs (AMD EPYC).", "r²SCAN+rVV10 relaxation of a molecule in the DFT code, with the learned potential PET-MAD choosing the steps, 2 runs (3 atoms): 122 to 156 s each on 8 vCPUs (AMD EPYC 9755, Intel Xeon).", "r²SCAN+rVV10 single point of a molecule in the DFT code, with a search for lower electronic states, 2 runs (3 atoms): 45 to 132 s each on 8 vCPUs (AMD EPYC, AMD EPYC 9755).", "rev-vdW-DF2 single point of a molecule in the DFT code, with a search for lower electronic states (3 atoms): 31 s on 8 vCPUs (AMD EPYC 9755).", "RPBE single point of a molecule in the DFT code, with a search for lower electronic states (3 atoms): 15 s on 8 vCPUs (AMD EPYC 9755).", "rev-vdW-DF2 single point, with a search for lower electronic states, 2 runs (70 atoms): 200 to 370 s each on 16 vCPUs (AMD EPYC 9755, Intel Xeon).", "RPBE single point, with a search for lower electronic states, 2 runs (70 atoms): 109 to 137 s each on 16 vCPUs (AMD EPYC).", "rev-vdW-DF2 single points on 3 structures in the DFT code, with a search for lower electronic states, 2 runs (70 atoms): 691 to 872 s each on 16 vCPUs (AMD EPYC 9755, Intel Xeon 6975P-C).", "RPBE single points on 3 structures in the DFT code, with a search for lower electronic states, 2 runs (70 atoms): 604 to 849 s each on 16 vCPUs (AMD EPYC 9755, Intel Xeon).", "r²SCAN+rVV10 force constants by finite differences in the DFT code, 7 runs (67 to 70 atoms): 1,486 to 4,023 s each on 16 vCPUs (AMD EPYC, AMD EPYC 9755, Intel Xeon).", "r²SCAN+rVV10 force constants by finite differences in the DFT code (3 atoms): 247 s on 8 vCPUs (AMD EPYC 9755).", "relaxations with a learned potential, and not DFT (70 atoms): 1 s on one shared H100.", "r²SCAN+rVV10 rough relaxation of a proposed saddle across its mode in the DFT code, with the learned potential PET-MAD choosing the steps (70 atoms): 958 s on 16 vCPUs (AMD EPYC 9755)."]}